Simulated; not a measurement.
{"formula": "LiAgBi2S4", "space_group": "P2/m", "property": "point defect", "of": {"defect": "Bi vacancy", "site": ["Bi", "1e", 0.5, 0.5, 0]}, "method": {"name": "HSE06 supercell at one k-point, with the atoms held where r²SCAN left them after a search in PBEsol, and corrected for its size", "program": "VASP 6.6.1, with our DFT code for the band gap and the permittivities, and pydefect 0.10.1 for the correction"}, "notes": ["At a charge of −1 or above, the vacancy's holes can bond the anions around it in many ways. So further starting structures brought those anions together, or moved one towards the empty site. The most promising new structures, if any, were also relaxed in r²SCAN, and count where it finds them clearly lower. A still lower one isn't ruled out.", "Only the nearest neighbours are listed, so longer bonds may be left out.", "The remaining notes are on the crystal's structure and ground state.", "r²SCAN puts Cu's and Ag's filled d levels too high, so such a compound's gap is typically 0.6 to 1.1 eV too narrow, and can close.", "With spin–orbit coupling a gap in r²SCAN is usually too narrow, so it needn't be nearer the real one than the gap without."], "caution": "Some of these results are doubtful; see the notes after them.", "structure": {"cell": {"a": 6.781, "b": 3.995, "c": 6.927, "beta": 110.18}, "sites": [["Li", "1a", 0, 0, 0], ["Ag", "1f", 0, 0.5, 0.5], ["Bi", "1e", 0.5, 0.5, 0], ["Bi", "1g", 0.5, 0, 0.5], ["S", "2m", 0.2418, 0, 0.7474], ["S", "2n", 0.2421, 0.5, 0.2447]], "relaxed_in": "r²SCAN", "starting_structure": "a calculated one from the Alexandria database"}, "values": {"host_band_gap_eV": 1.19, "stable_charges": [1, -3], "further_charges_may_be_stable": true, "transition_levels": [{"charges": "+1/-3", "above_valence_band_eV": 0.03, "below_conduction_band_eV": 1.16}]}, "ground_state": {"method": "r²SCAN", "program": "our DFT code", "energy_above_hull_meV_per_atom": 8, "magnetic_order": "none"}, "notes_on_the_results": {"notes": ["Charges from +1 to −3 were calculated, in a supercell of 48 atoms whose images lie 10.5 Å apart. There, at one mean-value k-point, away from Γ, VASP relaxed 28 defect structures with PBEsol, and then, with r²SCAN, the best at each charge that the defect held. A relaxation stops, often at its first step in the second functional, once it is predicted to gain under 4 meV more in the first or 8 meV in the second, and that gain is counted. One that runs out of steps may have up to 50 meV left. The size correction (after Kumagai and Oba) uses a static permittivity of 44 to over 200 by axis. Of two sites it is on the one that is lowest at a charge of −3, by 0.24 eV in PBEsol. Its other charges were started only there, and on another site its levels may differ.", "VASP then ran HSE06 on three of the defect's structures and on the perfect cell, with the atoms held. Those are the states that were stable in r²SCAN or might become so, and the hybrid hasn't tested any other charge. The valence-band top is the perfect cell's highest level, moved by r²SCAN's step from its k-point to the true top, and the gap of 1.2 eV is HSE06's by our DFT code. These values leave out spin–orbit coupling, which narrows the ground state's gap by 0.45 eV.", "As the Fermi level rises through the gap, the defect's charge goes from +1 to −3. (+1/−3) lies 0.03 eV above the valence-band top and 1.16 eV below the conduction-band bottom. It takes more than one electron at once, but there the charge 0 lies 0.07 eV higher by a hydrogen-like estimate, −1 lies 0.04 eV higher by a hydrogen-like estimate and −2 lies 0.02 eV higher by a hydrogen-like estimate, so near that a negative U isn't shown.", "Counting from the valence-band top, the study from r²SCAN's energies, in the same gap, has (0/−1) shallow, under 0.01 eV from the valence-band top by a hydrogen-like model; (−1/−2) shallow, under 0.01 eV from the valence-band top by a hydrogen-like model; (−2/−3) shallow, under 0.01 eV from the valence-band top by a hydrogen-like model.", "At a charge of −3, its 6 nearest S (at first 2.83 Å away) move about 0.1 Å outwards. At a charge of +1, one S atom nearby moves 2.5 Å, into the empty site, and then has 2 S at 2.10 Å.", "In HSE06 some of the charge is in a band at a charge of −2, so that state is left out.", "A charge of 0, −1 or −2 came out stable in r²SCAN, and here its energy is only an estimate, so the level that skips it may be false.", "The level (+1/−3) lies so near the valence-band top that the charge +1 may not be stable."], "on_the_method": {"known_error": "This sort of defect wasn't checked systematically, but donors' levels deeper than 0.1 eV were 0.3 eV from measured ones on average, and anion vacancies' 0.5 eV."}}, "run_times": {"this_property": ["Our DFT code, r²SCAN single point (8 atoms, 54 k-points): 11 s on 4 vCPUs (Intel Xeon).", "Our DFT code, HSE06 single point with band energies (8 atoms, 96 k-points, bands at 6 k-points): 1.7 min on 16 vCPUs (Intel Xeon).", "Our DFT code, HSE06 single point (8 atoms, 96 k-points): 89 s on 16 vCPUs (Intel Xeon).", "Our DFT code, r²SCAN single point with band energies (8 atoms, 120 k-points, bands at 4 k-points): 15 s on 4 vCPUs (Intel Xeon).", "Our DFT code, r²SCAN DFPT Γ-point phonons, permittivity and Born charges with their ground state (8 atoms, 96 k-points, 225-point k-mesh for the density and further k-points of its own for the field's response): 1.7 min on 16 vCPUs (Intel Xeon).", "Our DFT code, r²SCAN DFPT Γ-point phonons with their ground state (8 atoms, 336 k-points): 94 s on 16 vCPUs (Intel Xeon).", "pydefect, finite-size charge corrections, 33 runs: 2 to 4 s each on 4 vCPUs (AMD EPYC), summing to 87 s.", "Its runs, timed or not, include those on the perfect crystal, and the semilocal search for the defect's structures."]}}